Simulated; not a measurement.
{"formula": "MgHgSn2P4", "space_group": "I-4", "property": "point defect", "of": {"defect": "Sb on Sn's site", "site": ["Sn", "2d", 0, 0.5, 0.75]}, "method": {"name": "HSE06 supercell at one k-point, with the atoms held where r²SCAN+rVV10 left them after a search in PBEsol, and corrected for its size", "program": "VASP 6.6.1, with our DFT code for the band gap and the permittivities, and pydefect 0.10.1 for the correction"}, "notes": ["Charges from +1 to −1 were calculated, in a supercell of 48 atoms whose images lie 10.9 Å apart. There, at one mean-value k-point, away from Γ, VASP relaxed twelve defect structures with PBEsol, and then, with r²SCAN+rVV10, the best at each charge that the defect held. A relaxation stops, often at its first step in the second functional, once it is predicted to gain under 4 meV more in the first or 8 meV in the second, and that gain is counted. One that runs out of steps may have up to 50 meV left. The size correction (after Kumagai and Oba) uses a static permittivity of 13.6 to 13.9 by axis. Of two sites it is on the one that is lowest at a charge of +1, by 0.00 eV in PBEsol. Its other charges were started only there, and on another site its levels may differ.", "Only the nearest neighbours are listed, so longer bonds may be left out.", "The remaining notes are on the crystal's structure and ground state.", "Without spin–orbit coupling, a narrow gap in r²SCAN+rVV10 of a compound of Sb, Te, Hg or Tl can be too wide as well as too narrow."], "caution": "Some of these results are doubtful; see the notes after them.", "structure": {"cell": {"a": 5.889, "c": 11.505}, "sites": [["Mg", "2a", 0, 0, 0], ["Hg", "2c", 0, 0.5, 0.25], ["Sn", "2b", 0, 0, 0.5], ["Sn", "2d", 0, 0.5, 0.75], ["P", "8g", 0.2457, 0.2527, 0.6237]], "relaxed_in": "r²SCAN+rVV10", "starting_structure": "a calculated one from the Open Quantum Materials Database"}, "values": {"host_band_gap_eV": 1.35, "stable_charges": [1, 0], "further_charges_may_be_stable": true, "transition_levels": [{"charges": "+1/0", "above_valence_band_eV": null, "below_conduction_band_eV": null}]}, "ground_state": {"method": "r²SCAN+rVV10", "program": "our DFT code", "energy_above_hull_meV_per_atom": 43, "magnetic_order": "none"}, "notes_on_the_results": {"notes": ["VASP then ran HSE06 on three of the defect's structures and on the perfect cell, with the atoms held. Those are the states that were stable in r²SCAN or might become so, and the hybrid hasn't tested any other charge. The valence-band top is the perfect cell's highest level, moved by r²SCAN's step from its k-point to the true top, and the gap of 1.3 eV is HSE06's by our DFT code. These values leave out spin–orbit coupling, which narrows the ground state's gap by 0.02 eV.", "As the Fermi level rises through the gap, the defect's charge goes from +1 to 0. (+1/0) isn't settled: at a charge of 0, the search for a trapped electron found only one that has at most a quarter of its orbital on any one atom, and whose depth this method can't give. It isn't known whether the defect can turn negative.", "Counting from the valence-band top, the study from r²SCAN+rVV10's energies, in the same gap, has (+1/0) at 1.33 eV.", "At a charge of +1, it has 4 P at 2.51 Å, where Sn had 4 P at 2.51 Å.", "These further numbers aren't settled. By HSE06's own states, at +1, 0 and −1, (+1/0) lies 0.14 eV inside the conduction band."], "on_the_method": {"known_error": "Twenty donors' levels were 0.13 eV from measured ones on average, but the eight deeper than 0.1 eV were 0.3 off and the worst 1.2."}}, "run_times": {"this_property": ["Our DFT code, r²SCAN single point, 2 runs (8 atoms): 6 s (4×4×4 k-mesh) and 10 s (200 k-points) on 4 vCPUs (AMD EPYC).", "Our DFT code, r²SCAN single point with band energies, 2 runs (8 atoms, 4×4×4 k-mesh): 6 s (bands at 18 k-points) and 11 s (bands at 62 k-points) on 4 vCPUs (AMD EPYC).", "Our DFT code, HSE06 single point with band energies (8 atoms, 75 k-points, bands at 2 k-points): 27 s on 16 vCPUs (AMD EPYC 9R45).", "Our DFT code, r²SCAN single point with band energies (8 atoms, 5×5×5 k-mesh, bands at 4 k-points): 28 s on 4 vCPUs (AMD EPYC 7R43).", "Our DFT code, r²SCAN DFPT Γ-point phonons, permittivity and Born charges with their ground state (8 atoms, 128 k-points, 9×9×9 k-mesh for the density and further k-points of its own for the field's response): 85 s on 16 vCPUs (Intel Xeon).", "pydefect, finite-size charge corrections, 17 runs: 2 to 3 s each on 4 vCPUs (AMD EPYC), summing to 35 s.", "Its runs, timed or not, include those on the perfect crystal, and the semilocal search for the defect's structures."]}}